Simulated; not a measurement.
{"formula": "Bi2Te3", "space_group": "R-3m", "property": "the electronic and static permittivities, Born charges and optical vibrations at Γ", "method": {"name": "the dielectric response, starting from the crystal as relaxed in HSE06", "program": "our DFT code", "as_run": ["Our DFT code calculated the response to a field and the vibrations at Γ by perturbation theory in HSE06, for the relaxed crystal. The force constants come from a coarser k-mesh than usual, and are corrected by the change that r²SCAN shows between the two."], "in_general": "Perturbation theory gives the electronic permittivity and, except in most magnets, the Born charges. Where it can't take the ground state's functional, another stands in. Harmonic vibrations give the ions' part. Against measurements, r²SCAN's electronic permittivity was typically 5% off (HSE06's 2%), at worst 31% high or 66% low, and the top frequency 3%. Across 120 crystals, r²SCAN's static permittivity was typically 4% off below 20, and 21% above. Our DFT code gives the electrons' response and force constants. A repeat uses VASP. Our own scripts take slopes where runs give only forces or Berry phases, impose symmetry and sum rules, find the modes, and apply Gonze and Lee's formulas."}, "notes": ["Our DFT code calculated the response to a field and the vibrations at Γ by perturbation theory in HSE06, for the relaxed crystal. The force constants come from a coarser k-mesh than usual, and are corrected by the change that r²SCAN shows between the two."], "caution": "Some of these results are doubtful; see the notes after them.", "structure": {"cell": {"a": 4.387, "c": 32.724}, "sites": [["Bi", "6c", 0, 0, 0.3957], ["Te", "3a", 0, 0, 0], ["Te", "6c", 0, 0, 0.2191]], "relaxed_in": "HSE06", "starting_structure": "a measured one from the Crystallography Open Database"}, "values": {"electronic_permittivity": null, "static_permittivity": null, "refractive_index": null, "birefringence": null, "lowest_optical_vibration_at_Γ_in_cm⁻¹": null, "highest_vibration_at_Γ_without_the_longitudinal_shift_in_cm⁻¹": null, "highest_vibration_at_Γ_with_the_longitudinal_shift_in_cm⁻¹": null}, "notes_on_the_results": {"notes": ["This tool's values are printed only as calculated, and are too unsure to count as results. The response to a field didn't converge with the k-points of our usual mesh, and a run on a finer one gave no result.", "Electronic permittivity ε∞, with the ions held: 20.62 in the plane of a and b and 10.37 along c, with a mean of 17.20. Well below the gap and above the vibrations, the mean gives a refractive index of 4.147, and the birefringence is 1.320, with the lower index for a field along c.", "Born charges in e, as means over directions: Bi +5.60 (principal values +2.05, +7.37 and +7.37), Te1 −4.81 (principal values −5.82, −5.82 and −2.78), Te2 −3.19 (principal values −4.46, −4.46 and −0.66).", "Static permittivity, with the ions free and the cell held: 95.8 in the plane of a and b and 12.2 along c, with a mean of 68.0. Of the 50.8 that the ions add to the mean, 49.4 comes from the vibration at 62 cm⁻¹ (kinetic energy 56% Te and 44% Bi). The polar vibrations' mean frequency, weighted by what each adds and taken over inverse squares, is 63 cm⁻¹.", "Optical vibrations at Γ, without the longitudinal shift, in cm⁻¹: 37 (×2), 57, 62* (×2), 104* (×2), 108 (×2), 113*, 141*, 148. Those marked * are infrared-active. The lowest one's kinetic energy is 71% Bi and 29% Te, and the highest one's 52% Te and 48% Bi. With the field that a long polar wave brings, the polar vibrations reach 147 cm⁻¹ at most, so the highest frequency is still the 148 of one that isn't polar."], "on_the_method": {"caveats": ["This tool's values are printed only as calculated, and are too unsure to count as results."]}}, "run_times": {"this_calculation": ["Our DFT code, HSE06 DFPT Γ-point phonons with their ground state (5 atoms, 100 k-points): 20 min on 32 vCPUs (Intel Xeon).", "Our DFT code, r²SCAN DFPT Γ-point phonons with their ground state, 2 runs (5 atoms): 94 s (144 k-points) and 10 min (100 k-points) on 16 vCPUs (Intel Xeon).", "Our DFT code, HSE06 single point (5 atoms, 50 k-points): 58 s on 16 vCPUs (Intel Xeon).", "Our DFT code, HSE06 DFPT permittivity and Born charges with their ground state (5 atoms, 50 k-points): 5.2 min on 16 vCPUs (Intel Xeon).", "Our DFT code, r²SCAN DFPT permittivity and Born charges with their ground state (5 atoms, 50 k-points): 89 s on 4 vCPUs (Intel Xeon).", "Our DFT code, r²SCAN DFPT permittivity and Born charges with their ground state (5 atoms, 144 k-points, 2,304-point k-mesh for the field's response in a reduced basis): 4.7 min on 16 vCPUs (AMD EPYC).", "Our DFT code, HSE06 DFPT permittivity and Born charges with their ground state, unfinished (5 atoms, 256 k-points): 10 h on 32 vCPUs (Intel Xeon).", "Together these used 337 vCPU-hours."]}}